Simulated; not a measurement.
{"formula": "ZnScGaO4", "space_group": "R3m", "property": "phonon spectrum", "method": {"name": "harmonic phonons by finite displacements in r²SCAN", "program": "The DFT code for the forces and phonopy 4.13 for the interpolation, with our own scripts for the force constants and sums", "known_error": "In our tests of r²SCAN on insulators without moments, the highest optical frequency at Γ, without any longitudinal shift, was typically 1.3% from the measured one (91 crystals) and the entropy at 298 K 1.2% (62), with nine in ten within about 6 and 4%, but one soft polar mode was 30% too low."}, "notes": ["The force constants are from frozen waves at 8 distinct wavevectors, on a superlattice that is at least 13 Å across.", "The LO–TO splitting is from Born charges and ε∞ found by perturbation theory with r²SCAN.", "The optical frequencies at Γ are without the shift of the longitudinal modes.", "The sums over the modes are given whether or not the crystal survives to each temperature, and leave out anharmonicity and thermal expansion.", "An instability between the calculated wavevectors could be missed, as could a weak one to a uniform strain.", "The Debye temperature is that of a Debye spectrum with the same mean frequency, and can lie far from the usual one, which rests on the sound waves.", "The dispersion's lines are in the reciprocal axes of the conventional cell, and run from Γ up to the wave that doubles the primitive cell. A point with * is interpolated, which is least sure for the lowest branches, and can make a real mode imaginary. At ζ = 0 the longitudinal modes have their shift for that direction.", "Wavevectors q are in the reciprocal axes of the conventional cell.", "The remaining notes are on the crystal's structure and ground state.", "The gap in r²SCAN is typically 20 to 30% too narrow, by our tests."], "structure": {"cell": {"a": 3.271, "c": 25.517}, "sites": [["Zn", "3a", 0, 0, 0], ["Sc", "3a", 0, 0, 0.2169], ["Ga", "3a", 0, 0, 0.4347], ["O", "3a", 0, 0, 0.102], ["O", "3a", 0, 0, 0.3575], ["O", "3a", 0, 0, 0.5113], ["O", "3a", 0, 0, 0.9234]], "relaxed_in": "r²SCAN", "starting_structure": "a calculated one, made by putting other elements into a structure from the Materials Project or the Crystallography Open Database and relaxing it with the learned potential PET-OMat"}, "values": {"has_imaginary_modes": false, "highest_frequency_cm-1": 704, "optical_frequencies_at_gamma_cm-1": [105, 105, 143, 143, 195, 274, 315, 315, 322, 407, 407, 426, 426, 510, 595, 595, 623, 665], "highest_longitudinal_frequency_at_gamma_cm-1": 696, "frequencies_at_zone_boundary_cm-1": {"q = (0, 0, 3/2)": [52, 52, 89, 89, 135, 144, 145, 145, 300, 315, 315, 406, 406, 427, 427, 440, 583, 595, 595, 660, 690], "q = (1/2, 0, 1/2)": [97, 109, 161, 172, 181, 211, 248, 274, 335, 343, 349, 386, 430, 448, 456, 506, 534, 544, 581, 609, 684], "q = (0, 1/2, 1)": [110, 126, 162, 169, 171, 211, 255, 270, 332, 343, 366, 386, 407, 454, 456, 487, 540, 557, 578, 609, 684]}, "dispersion_cm-1": {"(ζ, 0, 0)": {"ζ = 0": [0, 0, 0, 105, 105, 143, 144, 195, 274, 315, 322, 386, 407, 411, 426, 510, 533, 595, 623, 665, 696], "ζ = 3/8*": [95, 103, 155, 165, 194, 200, 239, 275, 310, 336, 345, 391, 401, 434, 452, 507, 532, 564, 598, 607, 691], "ζ = 3/4": [92, 102, 130, 143, 176, 196, 217, 249, 281, 305, 327, 375, 398, 432, 442, 501, 534, 591, 602, 629, 700], "ζ = 9/8*": [62, 70, 107, 113, 146, 153, 180, 199, 251, 318, 319, 390, 404, 419, 432, 502, 530, 597, 612, 653, 699], "ζ = 3/2": [110, 126, 162, 169, 171, 211, 255, 270, 332, 343, 366, 386, 407, 454, 456, 487, 540, 557, 578, 609, 684]}, "(ζ, ζ, 0)": {"ζ = 0": [0, 0, 0, 105, 105, 143, 144, 195, 274, 315, 322, 386, 407, 411, 426, 510, 533, 595, 623, 665, 696], "ζ = 1/6*": [93, 108, 135, 167, 194, 200, 218, 261, 301, 306, 338, 367, 402, 432, 455, 499, 533, 574, 605, 622, 697], "ζ = 1/4": [84, 142, 156, 177, 207, 243, 248, 288, 313, 349, 359, 372, 404, 435, 479, 501, 523, 550, 576, 630, 681], "ζ = 1/3*": [98, 152, 158, 163, 229, 250, 253, 318, 343, 346, 356, 376, 403, 425, 492, 511, 518, 534, 560, 643, 671], "ζ = 1/2": [110, 126, 162, 169, 171, 211, 255, 270, 332, 343, 366, 386, 407, 454, 456, 487, 540, 557, 578, 609, 684]}, "(0, 0, ζ)": {"ζ = 0": [0, 0, 0, 105, 105, 143, 143, 227, 278, 315, 315, 407, 407, 426, 426, 440, 584, 595, 595, 660, 690], "ζ = 3/8*": [17, 17, 36, 104, 104, 143, 143, 218, 283, 315, 315, 407, 407, 426, 426, 440, 584, 595, 595, 660, 690], "ζ = 3/4*": [33, 33, 72, 99, 99, 144, 144, 197, 292, 315, 315, 407, 407, 427, 427, 440, 584, 595, 595, 660, 690], "ζ = 9/8*": [46, 46, 92, 92, 107, 145, 145, 171, 298, 315, 315, 407, 407, 427, 427, 440, 583, 595, 595, 660, 690], "ζ = 3/2": [52, 52, 89, 89, 135, 144, 145, 145, 300, 315, 315, 406, 406, 427, 427, 440, 583, 595, 595, 660, 690]}}, "density_of_states": {"bin_width_cm-1": 40, "percent_of_modes": [0, 1, 7, 8, 9, 6, 7, 6, 8, 7, 9, 4, 5, 6, 6, 6, 2, 4]}, "mean_frequency_cm-1": 360, "mean_frequency_by_element_cm-1": {"Zn": 187, "Sc": 262, "Ga": 251, "O": 454}, "debye_temperature_of_the_mean_frequency_K": 690, "widest_gap_cm-1": 0, "zero_point_energy_meV_per_atom": 66.9, "vibrational_free_energy_meV_per_atom": {"50 K": 67, "100 K": 66, "200 K": 58, "298 K": 42, "600 K": -40, "1000 K": -205}, "vibrational_entropy_J_per_K_mol_atoms": {"50 K": 0.9, "100 K": 3.9, "200 K": 11.5, "298 K": 18.3, "600 K": 33.3, "1000 K": 45.5}, "isochoric_heat_capacity_J_per_K_mol_atoms": {"50 K": 2.3, "100 K": 7.1, "200 K": 14.9, "298 K": 19.1, "600 K": 23.2, "1000 K": 24.3}, "isochoric_specific_heat_at_298_K_J_per_g_K": 0.547, "mean_on_site_force_constant_N_per_m": {"Zn": 174, "Sc": 223, "Ga": 327, "O": 215}, "rms_displacement_along_one_axis_at_298_K_Å": {"Zn": 0.079, "Sc": 0.074, "Ga": 0.062, "O": 0.076}, "rms_displacement_along_one_axis_at_0_K_Å": {"Zn": 0.041, "Sc": 0.043, "Ga": 0.035, "O": 0.053}, "rms_displacement_by_axis_at_298_K_Å": {"Zn": {"c": 0.076, "perpendicular to c": 0.08}, "Sc": {"c": 0.093, "perpendicular to c": 0.062}, "Ga": {"c": 0.065, "perpendicular to c": 0.061}, "O": {"c": 0.079, "perpendicular to c": 0.074}}}, "ground_state": {"method": "r²SCAN", "program": "dft", "energy_above_hull_meV_per_atom": 36, "magnetic_order": "none"}, "notes_on_the_results": {"notes": ["The zone's boundary is listed only where a wave doubles the cell. The softest mode there has 35% of its kinetic energy on Ga, 28% on Zn, 23% on O and 15% on Sc, and moves the atoms mostly perpendicular to c.", "The spectrum has no gap wider than 6 cm⁻¹."]}, "run_times": {"this_property": ["r²SCAN single point, 50 runs: from 11 s (7 atoms, 256 k-points) to 34 s (14 atoms, 128 k-points) on 4 vCPUs (AMD EPYC), summing to 21 min.", "r²SCAN single point, 50 runs (28 atoms, 64 k-points): 11 to 21 s each on 16 vCPUs (AMD EPYC), summing to 14 min.", "r²SCAN DFPT permittivity and Born charges with their ground state (7 atoms, 256 k-points, further k-points of its own for the field's response): 21 s on 4 vCPUs (Intel Xeon).", "phonopy, phonon spectrum and thermal properties from given force constants (7 atoms): 3 s on 4 vCPUs (AMD EPYC).", "phonopy, phonon density of states from given force constants (7 atoms): 2 s on 4 vCPUs (AMD EPYC).", "phonopy, phonon dispersion from given force constants (7 atoms): 2 s on 4 vCPUs (AMD EPYC).", "Together these used 5.1 vCPU-hours."]}}